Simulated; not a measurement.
{"formula": "Ca5Ag3", "space_group": "I4/mcm", "property": "surface energy and work function", "of": {"face": "(1 0 1)", "terminations": ["Ca, with Ca at 0.17 Å and Ag at 0.88 Å beneath it as cut", "Ca, with Ag at 0.71 Å beneath it as cut"]}, "method": {"name": "r²SCAN on a slab", "program": "dft", "known_error": "In our r²SCAN tests, work functions were 0.2 eV too low on average and up to 0.7 (37 faces of 16 crystals), and five elements' mean surface energies within 21% of measurement; compounds' are untested."}, "notes": ["The surface stress is rough: in our test on one face of a metal, it went from 0.8 to 1.9 N/m with the mesh and the thickness.", "The cut parts a slightly buckled plane of atoms, and a face that ends in the whole plane can have very different values.", "The cut breaks 16.3 Ca–Ag (3.14 to 3.74 Å), 11.9 Ca–Ca (3.63 to 3.81 Å) and 1.5 Ag–Ag (2.81 Å) bonds per nm², for the two new faces together.", "The slab's two sides differ, so its energy and stress are their means, and any pair of numbers is in the order of the terminations.", "The slab is bare and stoichiometric. A learned potential (PET-OMat) chose its cut and starting positions, from which r²SCAN relaxed it, with its middle held. A reconstruction may have been missed, and no other thickness was tried."], "structure": {"cell": {"a": 7.951, "c": 14.966}, "sites": [["Ca", "4c", 0, 0, 0], ["Ca", "16l", 0.1692, 0.6692, 0.1451], ["Ag", "4a", 0, 0, 0.25], ["Ag", "8h", 0.3752, 0.8752, 0]], "relaxed_in": "r²SCAN", "starting_structure": "a measured one from the Crystallography Open Database", "slab": {"atoms": 32, "thickness_A": 14.0, "surface_cell": {"a": 7.95, "b": 9.36, "gamma": 115.1}}}, "values": {"mean_surface_energy_J_per_m2": 0.67, "work_function_eV": [2.7, 2.75], "mean_tensile_surface_stress_averaged_over_directions_N_per_m": 0.6, "outer_atoms_move_out_from_slab_middle_A": [{"Ca": -0.15}, {"Ca": -0.25}]}, "ground_state": {"method": "r²SCAN", "program": "dft", "energy_above_hull_meV_per_atom": 0, "magnetic_order": "none"}, "notes_on_the_results": {"notes": ["Another cut of this face gives 0.67 J/m²."]}, "run_times": {"this_property": ["The learned potential PET-OMat, first guess at the structure, which DFT may not use (16 atoms): 10 s on 4 vCPUs (AMD EPYC).", "The learned potential PET-OMat, screening and relaxations of candidate slabs, 3 runs (at most 112 atoms): from 57 s (1 face) to 4.2 min (13 faces) on 16 vCPUs (AMD EPYC), summing to 6.1 min.", "r²SCAN relaxation in a fixed cell, 7 runs (cell with vacuum): from 41 s (32 atoms, 25 k-points, 4 steps) to 4.8 min (64 atoms, 12 k-points, 5 steps) on 16 vCPUs (Intel Xeon), summing to 13 min.", "r²SCAN single point, 11 runs: from 28 s (32 atoms, 36 k-points, cell with vacuum) to 3.0 min (32 atoms, 42 k-points, cell with vacuum) on 16 vCPUs, summing to 13 min.", "Together these used 8.6 vCPU-hours.", "These runs were for 7 cuts of its faces together."]}}